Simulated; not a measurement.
{"material": "amorphous Ga₀.₉Y₀.₁O₁.₅ on monolayer WSe₂", "family": "amorphous insulators on monolayer channels", "design": {"channel": "WSe2", "host": "Ga", "guest": "Y", "share": 0.1, "nitrogen": 0}, "what": "one periodic stack of amorphous Ga₀.₉Y₀.₁O₁.₅ and monolayer WSe₂, with two interfaces", "formula": "Ga52W12Y6H8O91Se24", "method": "A stack is periodic, with one perfect trigonal prismatic sheet of 12 formula units between the two faces of a film of the insulator. The film was melted and quenched alone by the learned potential PET-MAD, with every mass set to 25 u, and four hydrogens on each face, which extra anions balance (two H₂O in an oxide). Restraints kept it within 21 Å, the anions apart, and each hydrogen on an anion near its face. That potential, with D3's dispersion, laid the sheet on the film and set the stack's height. Then r²SCAN+rVV10 relaxed its atoms for up to about eight steps at Γ, and r²SCAN at one other k-point lined up the sheet and the film's middle by the potentials at their atoms. The insulator's edges are medians over 6 cells of the glass alone, which PET-MAD quenched and r²SCAN relaxed. They are from PBE0 with 1/ε∞ of exact exchange, in one snapshot of PET-MAD's zero-point and 300 K vibrations. The sheet is cut from the 2H crystal, as r²SCAN+rVV10 relaxes that. Its edges are the free sheet's in HSE06, each moved as spin–orbit coupling moves r²SCAN's. The code is our DFT code, but for the crystal, the spin–orbit shifts and the glass's ε∞, which are VASP's.", "check_against_measurements": {"summary": "This method failed its check, against 20 barriers for holes by photoemission on MoS₂ and WS₂ of one or more layers. A change of insulator was 1.31 eV off (root mean square), where 0.5 was allowed and predicting no change gives 1.28. The values were 1.0 eV off, and the worst, one each of TiO₂ and ZnO, 2.5 eV. Three changes of channel on silica were 0.95 eV off, against 0.57. Six conduction edges by internal photoemission were from 0.4 eV too low to 1.4 eV too high. These figures are from before hydrogen was tethered to the anions in the melt. The channel's gap, which the barrier for electrons subtracts, is unchecked, as are the density, the permittivity and the bonds.", "properties": {}}, "caveats": ["The barriers rest on the dipoles of the film's faces, which the potential and the assumed amount of hydrogen set, and the standard errors leave that out. The potential feels no long-range field, and nothing keeps a film unpolarised. So a stack's barriers are for the film's middle, between faces whose own can differ by 2 eV. An insulator that is grown on a sheet may meet it quite differently, and its screening of the sheet's gap isn't included.", "A stack has a gap if r²SCAN gives it over 0.3 eV at its one k-point. The others are averaged in, and the mean is unsound if they are the majority.", "By our own rule, a cell is partly crystallised if its cations' strongest Bragg peak is over half a perfect crystal's. Glassy ones have 0.15 to 0.4 of it, and some lie between.", "The hybrid's gaps of these glasses can miss those of real films by about 2 eV either way. Silica's is 9.9 eV against a measured 8.9 (Afanas'ev and Stesmans, 2000).", "The quick quench leaves defects in some films, such as molecules of water, or silicon with under four anions."], "this_stack": {"electron_barrier_ev": -0.176, "hole_barrier_ev": 3.282, "r2scan_gap_at_one_k_point_ev": 1.821}, "mean_of_all_stacks": {"electron_barrier_ev": -0.143, "hole_barrier_ev": 3.255, "percent_with_a_gap": 100.0}, "partly_crystallised": false, "strongest_bragg_peak_of_the_cations": 0.189, "closest_pair_across_without_hydrogen": {"atoms": "Se–O", "angstrom": 2.98}, "hydrogens_on_no_anion": 0, "quench_ps": 15.6, "structure_from_learned_potential": {"lattice_angstrom": [[11.424, 0.0, 0.0], [-5.712, 9.894, 0.0], [0.0, 0.0, 25.816]], "sites_fractional": [["W", 0.1724, 0.6778, 0.0623], ["Se", 0.8394, 0.3447, 0.9986], ["Se", 0.8414, 0.3468, 0.1279], ["W", 0.3403, 0.0125, 0.0635], ["Se", 0.0063, 0.6787, 0.9978], ["Se", 0.0069, 0.6782, 0.1271], ["W", 0.1731, 0.1787, 0.0633], ["Se", 0.8412, 0.8462, 0.998], ["Se", 0.8399, 0.8447, 0.1274], ["W", 0.3392, 0.5103, 0.0617], ["Se", 0.0076, 0.179, 0.9986], ["Se", 0.0071, 0.179, 0.1279], ["W", 0.5064, 0.8454, 0.0623], ["Se", 0.1724, 0.5111, 0.9975], ["Se", 0.1733, 0.5106, 0.1259], ["W", 0.5069, 0.346, 0.0635], ["Se", 0.1738, 0.0123, 0.9991], ["Se", 0.1728, 0.0115, 0.1277], ["W", 0.6743, 0.679, 0.0623], ["Se", 0.3399, 0.3432, 0.998], ["Se", 0.3393, 0.3457, 0.1274], ["W", 0.8424, 0.0125, 0.0631], ["Se", 0.5074, 0.6794, 0.9977], ["Se", 0.5056, 0.6775, 0.1255], ["W", 0.6742, 0.1802, 0.064], ["Se", 0.3401, 0.8461, 0.9985], ["Se", 0.3392, 0.8441, 0.1268], ["W", 0.8399, 0.5123, 0.0628], ["Se", 0.5086, 0.18, 0.0001], ["Se", 0.5064, 0.179, 0.1283], ["W", 0.0062, 0.8449, 0.0629], ["Se", 0.6732, 0.5115, 0.9983], ["Se", 0.6738, 0.5133, 0.1274], ["W", 0.0063, 0.3443, 0.0627], ["Se", 0.6756, 0.0139, 0.9994], ["Se", 0.674, 0.0113, 0.1269], ["O", 0.9136, 0.8136, 0.8204], ["O", 0.4135, 0.4739, 0.4822], ["Ga", 0.5546, 0.8002, 0.5699], ["Ga", 0.8658, 0.6608, 0.2695], ["O", 0.5288, 0.7338, 0.7914], ["O", 0.191, 0.8666, 0.4805], ["Ga", 0.2421, 0.8819, 0.4145], ["Ga", 0.6526, 0.6912, 0.647], ["Ga", 0.0369, 0.0119, 0.843], ["Ga", 0.549, 0.0752, 0.591], ["Ga", 0.7976, 0.0325, 0.6137], ["O", 0.3787, 0.7546, 0.5466], ["O", 0.9665, 0.1671, 0.3889], ["Ga", 0.2086, 0.6315, 0.5707], ["O", 0.2858, 0.8808, 0.2997], ["O", 0.9323, 0.0167, 0.5878], ["O", 0.5017, 0.5824, 0.6854], ["O", 0.5205, 0.8379, 0.2321], ["O", 0.8086, 0.3736, 0.3429], ["O", 0.5604, 0.6393, 0.5794], ["O", 0.3449, 0.2238, 0.6432], ["Ga", 0.1477, 0.5922, 0.6859], ["O", 0.6497, 0.0015, 0.5627], ["Ga", 0.3045, 0.993, 0.5239], ["O", 0.2809, 0.7946, 0.6836], ["O", 0.123, 0.6114, 0.3396], ["O", 0.8934, 0.4699, 0.523], ["Ga", 0.2205, 0.8678, 0.6351], ["Ga", 0.5323, 0.191, 0.4063], ["Ga", 0.5526, 0.9049, 0.3002], ["O", 0.4489, 0.5377, 0.2426], ["O", 0.325, 0.417, 0.7507], ["Ga", 0.8076, 0.3409, 0.5761], ["O", 0.5678, 0.067, 0.3125], ["O", 0.6453, 0.2226, 0.5406], ["O", 0.3285, 0.7729, 0.4193], ["O", 0.9039, 0.7298, 0.5513], ["Ga", 0.1275, 0.3289, 0.3969], ["O", 0.4811, 0.9986, 0.4881], ["O", 0.6167, 0.3955, 0.7069], ["O", 0.8355, 0.5418, 0.7649], ["O", 0.5963, 0.1709, 0.6495], ["Ga", 0.4766, 0.5777, 0.7566], ["O", 0.0169, 0.4224, 0.4157], ["O", 0.0965, 0.855, 0.373], ["O", 0.9554, 0.0744, 0.8888], ["O", 0.5311, 0.3248, 0.4434], ["Ga", 0.1336, 0.9151, 0.3027], ["O", 0.9221, 0.6146, 0.4352], ["O", 0.0945, 0.3443, 0.8193], ["Ga", 0.2885, 0.6457, 0.3685], ["Ga", 0.5425, 0.8868, 0.8198], ["O", 0.7404, 0.0048, 0.4411], ["Ga", 0.6837, 0.4248, 0.3263], ["Ga", 0.9413, 0.1903, 0.8441], ["O", 0.7307, 0.9708, 0.3168], ["O", 0.1304, 0.273, 0.4668], ["Ga", 0.2113, 0.0965, 0.6936], ["O", 0.5734, 0.778, 0.491], ["Ga", 0.806, 0.4595, 0.6957], ["O", 0.2867, 0.4961, 0.3895], ["O", 0.6844, 0.1966, 0.4264], ["O", 0.3635, 0.974, 0.5901], ["O", 0.8387, 0.0838, 0.6841], ["Y", 0.3395, 0.0715, 0.8127], ["Ga", 0.7183, 0.7528, 0.8094], ["O", 0.8658, 0.2399, 0.6103], ["O", 0.188, 0.6175, 0.7575], ["O", 0.9429, 0.2784, 0.2893], ["O", 0.1472, 0.9465, 0.8727], ["Ga", 0.4113, 0.0765, 0.3155], ["O", 0.5831, 0.2564, 0.801], ["Ga", 0.954, 0.5188, 0.3765], ["O", 0.0181, 0.993, 0.3006], ["Ga", 0.838, 0.8987, 0.3188], ["Ga", 0.1723, 0.7075, 0.2766], ["Ga", 0.5564, 0.3102, 0.5121], ["O", 0.1514, 0.2738, 0.2537], ["O", 0.034, 0.6195, 0.8582], ["Ga", 0.5766, 0.5895, 0.5134], ["Ga", 0.264, 0.1845, 0.5778], ["Ga", 0.8022, 0.9937, 0.7447], ["O", 0.1381, 0.201, 0.7048], ["O", 0.6536, 0.8528, 0.6327], ["O", 0.2432, 0.3315, 0.5772], ["O", 0.7673, 0.7525, 0.2715], ["O", 0.3843, 0.1852, 0.5289], ["Ga", 0.681, 0.1006, 0.487], ["Ga", 0.9242, 0.6497, 0.6129], ["O", 0.2728, 0.0927, 0.2844], ["O", 0.8134, 0.6914, 0.6564], ["O", 0.0805, 0.4003, 0.6972], ["Ga", 0.2683, 0.8019, 0.7548], ["Ga", 0.708, 0.2032, 0.7856], ["O", 0.6076, 0.5613, 0.7992], ["O", 0.5263, 0.9327, 0.8866], ["Ga", 0.4937, 0.2273, 0.6815], ["O", 0.1545, 0.4995, 0.5192], ["O", 0.2387, 0.5668, 0.6302], ["Ga", 0.9738, 0.9184, 0.5463], ["Ga", 0.2464, 0.4014, 0.5132], ["O", 0.6729, 0.0278, 0.7766], ["O", 0.8358, 0.269, 0.8375], ["Y", 0.0047, 0.4769, 0.8012], ["Ga", 0.7473, 0.8458, 0.4521], ["Ga", 0.6489, 0.4331, 0.7789], ["Y", 0.2797, 0.4091, 0.6638], ["O", 0.5914, 0.5254, 0.3432], ["Ga", 0.9163, 0.7431, 0.3937], ["O", 0.5219, 0.2656, 0.3412], ["O", 0.9482, 0.0841, 0.7878], ["Ga", 0.1652, 0.2694, 0.774], ["O", 0.8079, 0.4608, 0.6224], ["O", 0.0453, 0.7605, 0.2559], ["Ga", 0.3887, 0.6544, 0.2476], ["Ga", 0.6018, 0.5833, 0.2761], ["O", 0.7072, 0.4975, 0.2571], ["O", 0.4014, 0.9141, 0.7975], ["O", 0.4255, 0.7268, 0.318], ["Ga", 0.9149, 0.2667, 0.6799], ["O", 0.1136, 0.7168, 0.5924], ["Y", 0.4281, 0.4101, 0.3972], ["O", 0.7735, 0.8212, 0.7407], ["Ga", 0.0557, 0.779, 0.8434], ["O", 0.1403, 0.8483, 0.7757], ["O", 0.3707, 0.0441, 0.3883], ["Ga", 0.9853, 0.4035, 0.4855], ["O", 0.1978, 0.1483, 0.8103], ["O", 0.2212, 0.6185, 0.2333], ["O", 0.8198, 0.3144, 0.7282], ["O", 0.2346, 0.2589, 0.3642], ["O", 0.8719, 0.6185, 0.339], ["O", 0.3617, 0.1129, 0.7276], ["O", 0.1575, 0.0049, 0.5614], ["O", 0.113, 0.9217, 0.6703], ["O", 0.6583, 0.4826, 0.5326], ["Y", 0.9442, 0.77, 0.7295], ["O", 0.7244, 0.6735, 0.4679], ["O", 0.9922, 0.6168, 0.6835], ["O", 0.8204, 0.8298, 0.3852], ["O", 0.9269, 0.9558, 0.4809], ["O", 0.4125, 0.0711, 0.8955], ["O", 0.7062, 0.8597, 0.8599], ["Ga", 0.1711, 0.1722, 0.3035], ["O", 0.8771, 0.2187, 0.4996], ["Y", 0.7874, 0.1664, 0.3589], ["Ga", 0.9434, 0.1215, 0.461], ["Ga", 0.4338, 0.8195, 0.4787], ["Ga", 0.8315, 0.5958, 0.4994], ["H", 0.5749, 0.8816, 0.2018], ["H", 0.0243, 0.2835, 0.2721], ["H", 0.9384, 0.3569, 0.2789], ["H", 0.2371, 0.3548, 0.2472], ["H", 0.3221, 0.0121, 0.9091], ["H", 0.4628, 0.0179, 0.8961], ["H", 0.5954, 0.9314, 0.9075], ["H", 0.793, 0.9302, 0.8744]]}, "structure_after_r2scan": {"lattice_angstrom": [[11.424, 0.0, 0.0], [-5.712, 9.894, 0.0], [0.0, 0.0, 25.816]], "sites_fractional": [["W", 0.1175, 0.6978, 0.0647], ["Se", 0.7829, 0.3645, 0.9999], ["Se", 0.7858, 0.366, 0.13], ["W", 0.2847, 0.0321, 0.0657], ["Se", 0.9513, 0.6987, 0.0], ["Se", 0.9509, 0.6979, 0.1296], ["W", 0.1177, 0.1984, 0.0649], ["Se", 0.7852, 0.8655, 0.9999], ["Se", 0.7854, 0.8653, 0.1301], ["W", 0.2822, 0.5297, 0.064], ["Se", 0.9511, 0.1977, 0.9997], ["Se", 0.9516, 0.1991, 0.1297], ["W", 0.4497, 0.8646, 0.0651], ["Se", 0.1165, 0.5311, 0.9991], ["Se", 0.1151, 0.5291, 0.1285], ["W", 0.4513, 0.3661, 0.0659], ["Se", 0.1184, 0.032, 0.0004], ["Se", 0.1176, 0.0322, 0.1301], ["W", 0.619, 0.699, 0.065], ["Se", 0.2849, 0.3638, 0.9999], ["Se", 0.2832, 0.3652, 0.1297], ["W", 0.7861, 0.0317, 0.0651], ["Se", 0.4513, 0.6985, 0.0002], ["Se", 0.4482, 0.6951, 0.1281], ["W", 0.6178, 0.2003, 0.0658], ["Se", 0.2842, 0.8654, 0.0005], ["Se", 0.2833, 0.8639, 0.1301], ["W", 0.7847, 0.5316, 0.065], ["Se", 0.4516, 0.2007, 0.0016], ["Se", 0.4509, 0.199, 0.1309], ["W", 0.9513, 0.8654, 0.0651], ["Se", 0.6178, 0.5319, 0.0005], ["Se", 0.6193, 0.533, 0.13], ["W", 0.9499, 0.364, 0.0642], ["Se", 0.6185, 0.0334, 0.0017], ["Se", 0.6183, 0.032, 0.1294], ["O", 0.9248, 0.8086, 0.8194], ["O", 0.4264, 0.47, 0.4818], ["Ga", 0.567, 0.7941, 0.5693], ["Ga", 0.8832, 0.6608, 0.2687], ["O", 0.5389, 0.7284, 0.7896], ["O", 0.2064, 0.86, 0.4797], ["Ga", 0.2586, 0.8791, 0.4136], ["Ga", 0.6637, 0.6859, 0.6475], ["Ga", 0.0498, 0.0077, 0.8434], ["Ga", 0.5603, 0.0688, 0.5901], ["Ga", 0.8085, 0.0266, 0.6138], ["O", 0.3912, 0.7476, 0.5459], ["O", 0.9807, 0.1626, 0.3883], ["Ga", 0.2207, 0.6264, 0.5702], ["O", 0.3027, 0.8789, 0.3008], ["O", 0.9416, 0.0072, 0.5884], ["O", 0.5113, 0.5757, 0.6847], ["O", 0.554, 0.8401, 0.2336], ["O", 0.8206, 0.3715, 0.3432], ["O", 0.5745, 0.6343, 0.5789], ["O", 0.357, 0.2179, 0.6428], ["Ga", 0.1591, 0.5863, 0.6858], ["O", 0.6627, 0.9963, 0.5621], ["Ga", 0.317, 0.9876, 0.5233], ["O", 0.2924, 0.7892, 0.6831], ["O", 0.139, 0.609, 0.3387], ["O", 0.9045, 0.4629, 0.522], ["Ga", 0.2322, 0.8618, 0.6346], ["Ga", 0.5473, 0.1898, 0.4053], ["Ga", 0.5699, 0.9034, 0.3016], ["O", 0.4667, 0.5388, 0.241], ["O", 0.3348, 0.4099, 0.7496], ["Ga", 0.8202, 0.3348, 0.5757], ["O", 0.5834, 0.0649, 0.3135], ["O", 0.6583, 0.2169, 0.5401], ["O", 0.3456, 0.7711, 0.4177], ["O", 0.9164, 0.7242, 0.5511], ["Ga", 0.1415, 0.3246, 0.3963], ["O", 0.4947, 0.9934, 0.4882], ["O", 0.6282, 0.3887, 0.7061], ["O", 0.8463, 0.5371, 0.7636], ["O", 0.6071, 0.1642, 0.6485], ["Ga", 0.4857, 0.5711, 0.7561], ["O", 0.0277, 0.4163, 0.4147], ["O", 0.1123, 0.8529, 0.3732], ["O", 0.9693, 0.0711, 0.8888], ["O", 0.5452, 0.3227, 0.4429], ["Ga", 0.1499, 0.9128, 0.3028], ["O", 0.9356, 0.6106, 0.4349], ["O", 0.1063, 0.339, 0.8185], ["Ga", 0.3048, 0.643, 0.367], ["Ga", 0.5513, 0.8794, 0.8189], ["O", 0.7544, 0.0008, 0.4413], ["Ga", 0.6974, 0.4231, 0.3249], ["Ga", 0.9533, 0.1857, 0.8442], ["O", 0.7461, 0.9689, 0.3203], ["O", 0.1436, 0.2686, 0.4661], ["Ga", 0.223, 0.0903, 0.6932], ["O", 0.5867, 0.7735, 0.4904], ["Ga", 0.8179, 0.4537, 0.6951], ["O", 0.2997, 0.4931, 0.3898], ["O", 0.698, 0.194, 0.4268], ["O", 0.375, 0.9668, 0.5894], ["O", 0.8498, 0.0774, 0.6839], ["Y", 0.3522, 0.0671, 0.8132], ["Ga", 0.7303, 0.7462, 0.8083], ["O", 0.8779, 0.2337, 0.61], ["O", 0.1988, 0.6127, 0.7572], ["O", 0.9541, 0.275, 0.2883], ["O", 0.159, 0.9411, 0.8725], ["Ga", 0.4271, 0.0747, 0.3151], ["O", 0.5941, 0.2509, 0.8003], ["Ga", 0.9692, 0.5167, 0.3752], ["O", 0.0338, 0.9901, 0.3018], ["Ga", 0.8538, 0.8978, 0.3195], ["Ga", 0.1902, 0.7071, 0.2757], ["Ga", 0.5703, 0.3047, 0.5113], ["O", 0.1595, 0.2669, 0.2534], ["O", 0.0421, 0.6135, 0.8567], ["Ga", 0.5896, 0.583, 0.5133], ["Ga", 0.2779, 0.1794, 0.5771], ["Ga", 0.812, 0.9876, 0.7449], ["O", 0.1489, 0.1945, 0.7036], ["O", 0.6637, 0.847, 0.6325], ["O", 0.2562, 0.3261, 0.5763], ["O", 0.7851, 0.7523, 0.2721], ["O", 0.3987, 0.1799, 0.5286], ["Ga", 0.6945, 0.0961, 0.4867], ["Ga", 0.9357, 0.6441, 0.613], ["O", 0.2882, 0.0903, 0.2841], ["O", 0.8238, 0.6843, 0.6563], ["O", 0.0918, 0.3945, 0.6968], ["Ga", 0.2792, 0.7973, 0.7542], ["Ga", 0.7189, 0.1971, 0.7851], ["O", 0.6183, 0.5553, 0.7979], ["O", 0.5339, 0.9186, 0.8862], ["Ga", 0.505, 0.2202, 0.6813], ["O", 0.1663, 0.4941, 0.5187], ["O", 0.2491, 0.5603, 0.6296], ["Ga", 0.986, 0.9126, 0.5462], ["Ga", 0.2589, 0.3968, 0.5126], ["O", 0.6821, 0.0216, 0.7758], ["O", 0.847, 0.2634, 0.8364], ["Y", 0.0165, 0.471, 0.8013], ["Ga", 0.7604, 0.8407, 0.4519], ["Ga", 0.6605, 0.4278, 0.778], ["Y", 0.2909, 0.4026, 0.663], ["O", 0.6054, 0.5231, 0.3421], ["Ga", 0.9325, 0.7407, 0.3935], ["O", 0.5361, 0.2636, 0.3403], ["O", 0.9589, 0.0807, 0.7872], ["Ga", 0.1742, 0.2623, 0.773], ["O", 0.8201, 0.4549, 0.6216], ["O", 0.063, 0.7593, 0.256], ["Ga", 0.4108, 0.659, 0.2446], ["Ga", 0.6189, 0.5841, 0.2746], ["O", 0.7245, 0.498, 0.2563], ["O", 0.4116, 0.9091, 0.7972], ["O", 0.4428, 0.7241, 0.3175], ["Ga", 0.9263, 0.2602, 0.6799], ["O", 0.1253, 0.711, 0.5916], ["Y", 0.4429, 0.4084, 0.3964], ["O", 0.7841, 0.8154, 0.7393], ["Ga", 0.0662, 0.774, 0.8429], ["O", 0.1506, 0.843, 0.7749], ["O", 0.3856, 0.0427, 0.388], ["Ga", 0.9979, 0.3984, 0.4847], ["O", 0.2085, 0.1415, 0.8087], ["O", 0.2426, 0.622, 0.2321], ["O", 0.8308, 0.3082, 0.7276], ["O", 0.2497, 0.2575, 0.3631], ["O", 0.8896, 0.6181, 0.3384], ["O", 0.3728, 0.1057, 0.7273], ["O", 0.17, 0.0007, 0.5598], ["O", 0.1241, 0.9157, 0.6692], ["O", 0.6715, 0.4768, 0.5321], ["Y", 0.9553, 0.765, 0.7293], ["O", 0.7376, 0.6685, 0.4682], ["O", 0.0039, 0.6117, 0.6826], ["O", 0.8352, 0.8257, 0.3856], ["O", 0.9396, 0.9509, 0.481], ["O", 0.4284, 0.0644, 0.8953], ["O", 0.7192, 0.8555, 0.8574], ["Ga", 0.186, 0.1689, 0.3027], ["O", 0.8908, 0.214, 0.499], ["Y", 0.803, 0.1668, 0.3593], ["Ga", 0.9566, 0.1163, 0.4603], ["Ga", 0.4465, 0.8144, 0.4783], ["Ga", 0.845, 0.5904, 0.4989], ["H", 0.5701, 0.8966, 0.2033], ["H", 0.0344, 0.2775, 0.2708], ["H", 0.9442, 0.3474, 0.2741], ["H", 0.2424, 0.3489, 0.2447], ["H", 0.3386, 0.0095, 0.9102], ["H", 0.4747, 0.0075, 0.8965], ["H", 0.6004, 0.914, 0.9074], ["H", 0.8046, 0.9231, 0.8735]]}, "definitions": "The barrier for holes is the channel's valence edge less the insulator's, and that for electrons is the insulator's conduction edge less the channel's. By our own rule, the glass's valence edge passes over one filled level for every 20 anions, which in oxides usually puts it 0.2 to 0.7 eV under the highest, and with nitrogen can put it further. Its conduction edge passes over up to as many empty levels that are spread over fewer than ten atoms.", "run_times": ["r²SCAN and HSE06 on the channel in our DFT code, 2 runs (3 to 12 atoms): 24 to 45 s each on 16 vCPUs (AMD EPYC, Intel Xeon).", "melt, quench and vibrations of the glass with PET-MAD, 6 runs (120 atoms): 2,027 to 2,249 s each on 4 vCPUs (AMD EPYC).", "r²SCAN relaxation of the glass in our DFT code, 6 runs (120 atoms): 120 to 262 s each on 16 vCPUs (AMD EPYC).", "levels of the glass in our DFT code, once with HSE06 and twice with dielectric-dependent PBE0, 6 runs (120 atoms): 415 to 576 s each on 16 vCPUs (AMD EPYC, Intel Xeon).", "melt and quench of the film with PET-MAD, 16 runs (157 atoms): 1,183 to 3,235 s each on 4 vCPUs (AMD EPYC, Intel Xeon).", "relaxation of the sheet on the film with PET-MAD and D3, 16 runs (193 atoms): 450 to 908 s each on 4 vCPUs (AMD EPYC).", "r²SCAN+rVV10 relaxation of the stack in our DFT code, 16 runs (193 atoms): 82 to 272 s each on 16 vCPUs (AMD EPYC, Intel Xeon)."]}